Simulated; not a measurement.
{"formula": "GeTe", "space_group": "R3m", "property": "relaxed structure and ground state", "method": {"name": "optB86b-vdW", "program": "VASP 6.6.1", "in_general": "The crystal is relaxed with density functional theory in VASP, a plane-wave PAW code, using optB86b-vdW, a nonlocal van der Waals functional, with spin. DFT starts from a learned potential's guess (PET-MAD or PET-OMat) where that lies near the starting structure, and from the starting structure too where the guess goes far. A few collinear magnetic orders are tried wherever a moment survives, and the relaxation keeps the starting symmetry unless such an order lowers it. All this is at 0 K, for perfectly ordered crystals, without zero-point energy, spin–orbit coupling or a Hubbard U. VASP gives the energies, forces and stresses, and our own optimiser moves the atoms and the cell, with the stress corrected for the finite cutoff.", "caveats": ["Spin–orbit coupling, which is left out, may narrow or close this gap. In our tests on 257 tellurides, pooled over methods from PBE and r²SCAN to hybrids and G₀W₀, it took 0.2 eV off the gap in the median, and up to 0.6."]}, "values": {"volume_Å3_per_atom": 27.37, "density_g_per_cm3": 6.07, "formation_energy_eV_per_atom": -0.104, "band_gap_eV": 0.53, "least_direct_gap_eV": 0.7, "magnetic_order": "none"}, "structure": {"cell": {"a": 4.204, "c": 10.731}, "sites": [["Ge", "3a", 0, 0, 0], ["Te", "3a", 0, 0, 0.4715]], "relaxed_in": "optB86b-vdW", "starting_structure": "a calculated one from the Materials Project", "before_relaxation": {"space_group": "R3m", "cell": {"a": 4.189, "c": 11.037}, "sites": [["Ge", "3a", 0, 0, 0], ["Te", "3a", 0, 0, 0.4634]]}}, "notes_on_the_results": {"notes": ["Relaxed GeTe: space group R3m, 2 atoms in the primitive cell, 27.37 Å³ per atom, 6.07 g/cm³", "Neighbours: Ge has 6 Te (3 at 2.84 and 3 at 3.21 Å). Te has 6 Ge (3 at 2.84 and 3 at 3.21 Å).", "Formation energy: −0.104 eV per atom, from Ge (space group Fd-3m) and trigonal Te (space group P3_121).", "Magnetism: no moments survive from a start with parallel spins.", "Band gap (optB86b-vdW): 0.53 eV, indirect, from a point near k = (0.17, 0, 0.74) to the zone-boundary point k = (0.5, 0, 0.5). The least direct gap is 0.70 eV, at the zone-boundary point k = (0.5, 0, 0.5). Spin–orbit coupling, which is left out, may narrow or close this gap. In our tests on 257 tellurides, pooled over methods from PBE and r²SCAN to hybrids and G₀W₀, it took 0.2 eV off the gap in the median, and up to 0.6. Here k is in the reciprocal axes of the conventional cell."]}, "run_times": {"this_calculation": ["VASP, optB86b-vdW single point (2 atoms, 108 k-points, spin-polarised, light settings): 15 s on 16 vCPUs (AMD EPYC).", "The learned potential PET-OMat, finite-difference Hessian to precondition DFT's relaxation, 2 runs (2 atoms): 6 to 9 s each on 4 vCPUs (AMD EPYC).", "VASP, optB86b-vdW relaxation, 2 runs (2 atoms, 4 steps): 36 s (108 k-points) and 1.8 min (7×7×7 k-mesh) on 16 vCPUs (AMD EPYC).", "VASP, optB86b-vdW single point with band energies (2 atoms, 7×7×7 k-mesh, bands at 353 k-points): 70 s on 16 vCPUs (AMD EPYC).", "Together these used 63 vCPU-minutes."]}}